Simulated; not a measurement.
{"reaction": "Ga(nPr)3 → Ga(nPr)2 + nPr", "what": "Loss of nPr from tripropylgallium as a radical, in the gas", "ligands": {"nPr": "propyl"}, "about": "Each species is calculated as one uncharged molecule in vacuum, in its lowest form found, whatever its form in a real solid, liquid or vapour. Molecules are chosen to fill series, and some have never been made.", "series": ["Loss of nPr from M(nPr)3 as a radical, in the gas", "Loss of X from GaX3 as a radical, in the gas", "Loss of nPr from Ga(nPr)Z2 as a radical, in the gas"], "method": {"program": "The DFT code, in Gaussian basis sets, with all electrons and scalar relativity (X2C).", "structures": "Shapes, conformers and spins were searched with the learned potential OrbMol-v2. The lowest few of each spin were then relaxed in PBE0-D3(BJ), which also gave the harmonic vibrations. That used x2c-TZVPPall on C and H, and the energies' basis on other atoms.", "energies": "Single points on those structures, each with a search for lower electronic states, in x2c-TZVPPall (quadruple zeta from K on) with added diffuse functions, and with no counterpoise correction. Open shells are unrestricted, and so is a singlet where that lowers it. Each species has the spin that is lowest in ωB97M-V, which is the main method. ωB97M(2) is a double hybrid.", "CCSD(T)": "On restricted Hartree–Fock orbitals, in x2c-TZVPPall, plus MP2's change on going to x2c-QZVPPall with added diffuse functions. Hf to Hg instead have cc-pwCVTZ-PP and cc-pwCVQZ-PP, with core potentials. The valence is correlated, with any shells just under it, and the rest is frozen. It isn't extrapolated to a complete basis.", "thermal_terms": "An ideal gas at 1 bar, of rigid rotors with PBE0-D3(BJ)'s unscaled harmonic vibrations. The entropy of modes under about 100 cm⁻¹ is damped by Grimme's formula. Only one conformer counts, so entropies and free energies of floppy molecules are rough. All the methods share these terms, and the spin–orbit shift.", "charges_and_bond_orders": "Intrinsic charges and spin populations come from the DFT code's own form of intrinsic atomic orbitals, and bond orders are Wiberg–Mayer indices in similar orbitals.", "spin_orbit_coupling": "Only degenerate radicals' first-order lowering is counted, from their PBE0 orbitals, or for a free atom from the DFT code's built-in PBE atom."}, "check_against_measurements": "This reaction counts as unchecked, as the check had too few cases like it. On 36 measured main-group bond enthalpies (nearly all to H, halogens or alkyls, and none of them to Ga or In), ωB97M-V is off by a mean of 10 kJ/mol (3.1%), and passes the marks that were set beforehand.", "check_of_the_search": "Of 139 random reactions that were searched again, with 2.5 times the effort and other random starts, 0 of 263 species and 2 of 32 saddles came out over 4 kJ/mol lower. The largest fall in a barrier was 41 kJ/mol (13%). The reaction enthalpies moved by a mean of 0.1 kJ/mol (0.04%). That leaves out 1 whose repeat hadn't ended.", "products_less_reactants": {"enthalpy_at_298_K_kJ_per_mol": {"ωB97M-V": 302.3, "PBE0-D3(BJ)": 287.4, "r²SCAN-D4": 273.1, "ωB97M(2)": 306.7, "CCSD(T)": 306.1}, "agreement": "The 5 values agree on its sign. They span 34 kJ/mol, or 11% of ωB97M-V's.", "its_parts_kJ_per_mol": {"ωB97M-V electronic energy": 315.3, "spin–orbit shift": 0.0, "PBE0-D3(BJ) zero-point energy": -15.9, "heating to 298 K": 2.9}, "PBE0-D3(BJ)_entropy_at_298_K_J_per_mol_K": 215, "ωB97M-V_Gibbs_energy_at_1_bar_kJ_per_mol": {"298 K": 238, "500 K": 193, "700 K": 148}, "D3(BJ)_dispersion's_part_of_PBE0's_value_kJ_per_mol": 15.4}, "the_broken_bond_in_PBE0-D3(BJ)": {"ligand": "nPr", "distances_Å": {"Ga–C": 1.978}, "bond_order": 0.86, "relaxed_force_constant_N_per_m": 213, "ligand's_intrinsic_charge_e": -0.28, "ligand's_Bader_charge_e": -0.43, "electronic_energy_to_part_the_unrelaxed_fragments_kJ_per_mol": 338, "their_relaxation_afterwards_kJ_per_mol": {"the rest": -1, "the ligand": -36}}, "ceilings_on_the_rate": {"method": "A rough ceiling, as no path was searched: the equilibrium constant, times the rate at which the two products would rejoin if every collision of hard spheres 5 Å across did so, and at most kT/h. A barrier to rejoining, a change of spin or the need to line up makes the real rate lower, perhaps by powers of ten. It's the forward rate alone, in the high-pressure limit, so a small molecule at a reactor's pressure can be far slower, and a surface far faster. The rates aren't checked against measurements, and an error of 10 kJ/mol changes one 8-fold at 300 °C. The methods share their entropies, whose error can be tenfold too, and isn't in the spread.", "200 °C": {"log10_of_the_rate_per_s": {"ωB97M-V": -12.2, "PBE0-D3(BJ)": -10.5, "r²SCAN-D4": -8.9, "ωB97M(2)": -12.6, "CCSD(T)": -12.6}, "spread_across_methods_in_powers_of_ten": 3.7, "in_ωB97M-V": {"set_by": "the products' parting", "ΔH_kJ_per_mol": 302, "log10_of_the_prefactor_of_exp(−ΔH/RT)_per_s": 21.2}}, "300 °C": {"log10_of_the_rate_per_s": {"ωB97M-V": -6.3, "PBE0-D3(BJ)": -4.9, "r²SCAN-D4": -3.6, "ωB97M(2)": -6.7, "CCSD(T)": -6.7}, "spread_across_methods_in_powers_of_ten": 3.1, "in_ωB97M-V": {"set_by": "the products' parting", "ΔH_kJ_per_mol": 301, "log10_of_the_prefactor_of_exp(−ΔH/RT)_per_s": 21.1}}, "400 °C": {"log10_of_the_rate_per_s": {"ωB97M-V": -2.2, "PBE0-D3(BJ)": -1.1, "r²SCAN-D4": 0.1, "ωB97M(2)": -2.5, "CCSD(T)": -2.5}, "spread_across_methods_in_powers_of_ten": 2.6, "in_ωB97M-V": {"set_by": "the products' parting", "ΔH_kJ_per_mol": 300, "log10_of_the_prefactor_of_exp(−ΔH/RT)_per_s": 21.1}}}, "species": [{"species": "Ga(nPr)3", "name": "tripropylgallium", "formula": "C9H21Ga", "spin": "singlet", "starts_relaxed": {"by the learned potential": 48, "by DFT, until clearly higher": 2}, "in_PBE0-D3(BJ)": {"bonds_to_the_centre": [{"ligand": "nPr", "count": 3, "distances_Å": {"Ga–C": 1.978}, "bond_order": 0.86, "relaxed_force_constant_N_per_m": 213, "ligand's_intrinsic_charge_e": -0.28}], "angles_degrees": {"C–Ga–C": [120]}, "centre's_charge_e": {"intrinsic": 0.84, "Bader": 1.28}, "dipole_moment_D": 0.22, "highest_filled_level_eV": -6.77, "orbital_gap_eV": 6.29, "zero_point_energy_kJ_per_mol": 734.3, "entropy_at_298_K_J_per_mol_K": 507, "strongest_harmonic_infrared_bands_[cm⁻¹,km/mol]": [[3016, 84], [3028, 193], [3073, 77], [3094, 184], [3116, 111]], "atoms_Å": "Ga 0.000 0.000 0.000; C -2.853 -0.013 1.757; C -2.846 0.635 0.383; C -1.505 1.282 0.054; H -2.618 0.718 2.535; H -2.105 -0.811 1.822; H -3.821 -0.456 1.998; H -3.653 1.375 0.334; H -3.088 -0.121 -0.371; H -1.546 1.771 -0.927; H -1.282 2.078 0.773; C 0.291 -2.989 1.484; C 0.579 -2.883 -0.004; C -0.288 -1.832 -0.689; H 0.898 -3.757 1.967; H 0.499 -2.042 1.996; H -0.760 -3.232 1.663; H 1.637 -2.642 -0.148; H 0.430 -3.865 -0.466; H -1.347 -2.096 -0.596; H -0.080 -1.807 -1.765; C 1.196 0.996 2.964; C 1.808 1.576 1.700; C 1.811 0.578 0.548; H 1.731 0.097 3.280; H 0.149 0.716 2.805; H 1.219 1.706 3.794; H 1.251 2.474 1.412; H 2.827 1.913 1.920; H 2.291 1.015 -0.336; H 2.411 -0.300 0.808"}}, {"species": "Ga(nPr)2", "name": "dipropylgallium", "formula": "C6H14Ga", "spin": "doublet", "⟨S²⟩_in_ωB97M-V": 0.753, "starts_relaxed": {"by the learned potential": 32, "by DFT, until clearly higher": 3}, "in_PBE0-D3(BJ)": {"bonds_to_the_centre": [{"ligand": "nPr", "count": 2, "distances_Å": {"Ga–C": 2.005}, "bond_order": 0.89, "relaxed_force_constant_N_per_m": 178, "ligand's_intrinsic_charge_e": -0.25}], "angles_degrees": {"C–Ga–C": [119]}, "centre's_charge_e": {"intrinsic": 0.5, "Bader": 0.77}, "centre's_intrinsic_spin_population": 0.76, "dipole_moment_D": 0.86, "highest_filled_level_eV": -4.75, "orbital_gap_eV": 2.91, "zero_point_energy_kJ_per_mol": 486.7, "entropy_at_298_K_J_per_mol_K": 435, "strongest_harmonic_infrared_bands_[cm⁻¹,km/mol]": [[3012, 52], [3025, 85], [3034, 34], [3095, 127], [3118, 69]], "atoms_Å": "Ga 0.000 0.000 0.000; C 1.949 1.326 2.395; C 0.641 2.018 2.048; C -0.455 1.035 1.656; H 2.719 2.037 2.700; H 1.809 0.613 3.212; H 2.343 0.768 1.539; H 0.813 2.731 1.235; H 0.318 2.619 2.907; H -0.669 0.339 2.471; H -1.396 1.552 1.433; C 3.047 -0.694 -1.350; C 1.991 -0.047 -2.229; C 1.078 0.882 -1.445; H 3.715 -1.342 -1.922; H 2.582 -1.309 -0.571; H 3.659 0.062 -0.852; H 2.486 0.502 -3.039; H 1.396 -0.828 -2.714; H 1.655 1.686 -0.972; H 0.344 1.364 -2.101"}}, {"species": "nPr", "name": "propyl radical", "formula": "C3H7", "smiles": "[CH2]CC", "spin": "doublet", "⟨S²⟩_in_ωB97M-V": 0.753}], "run_times": ["search over shapes, conformers and spins, with the learned potential OrbMol-v2, 3 runs (10 to 31 atoms): 22 to 390 s each on 4 vCPUs (AMD EPYC, Intel Xeon).", "PBE0-D3(BJ) relaxations and vibrations, in the DFT code (31 atoms): 321 s on 16 vCPUs (AMD EPYC).", "single points in four functionals, with PBE0's charges and bond orders, in the DFT code (31 atoms): 165 s on 16 vCPUs (AMD EPYC).", "PBE0-D3(BJ) relaxations and vibrations, in the DFT code (21 atoms): 476 s on 8 vCPUs (AMD EPYC).", "single points in four functionals, with PBE0's charges and bond orders, in the DFT code (21 atoms): 156 s on 8 vCPUs (AMD EPYC).", "PBE0-D3(BJ) relaxations and vibrations, in the DFT code (10 atoms): 15 s on 4 vCPUs (AMD EPYC).", "single points in four functionals, with PBE0's charges and bond orders, in the DFT code (10 atoms): 35 s on 4 vCPUs (AMD EPYC).", "CCSD(T) in a triple-zeta basis, and MP2 in a quadruple-zeta one, in the DFT code (31 atoms): 46 s on one H200.", "CCSD(T) in a triple-zeta basis, and MP2 in a quadruple-zeta one, in the DFT code, in which at least one calculation stopped for want of memory (21 atoms): 248 s on 16 vCPUs (AMD EPYC).", "CCSD(T) in a triple-zeta basis, and MP2 in a quadruple-zeta one, in the DFT code (21 atoms): 1,401 s on 32 vCPUs (AMD EPYC).", "CCSD(T) in a triple-zeta basis, and MP2 in a quadruple-zeta one, in the DFT code (10 atoms): 22 s on 8 vCPUs (AMD EPYC).", "PBE0-D3(BJ) single points of the two unrelaxed fragments, in the DFT code (21 atoms): 13 s on 8 vCPUs (AMD EPYC)."]}